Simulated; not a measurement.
{"formula": "MgMnVO4", "space_group": "C222_1", "property": "altermagnetism and spin splitting", "method": {"name": "r²SCAN+U (U = 1.7 eV on Mn and 1 eV on V)", "program": "dft", "known_error": "Its classing of a given order agreed with a second analysis for all 137 antiferromagnets in our tests, so it is as sure as the calculated order and structure."}, "notes": ["The remaining notes are on the crystal's structure and ground state.", "In our tests on oxides, the gap in r²SCAN with a U missed measured ones by 0.5 eV on average, and was about as often too wide as too narrow.", "r²SCAN+U can choose the wrong magnetic order, or give one to a crystal that really has none.", "With a U, an order of the d orbitals can distort a crystal far more than it really does."], "values": {"is_altermagnet": false, "largest_spin_moment_within_a_sphere_μB": 4.0, "best_other_order_less_best_altermagnet_meV_per_magnetic_atom": -9.5}, "structure": {"cell": {"a": 8.303, "b": 8.592, "c": 8.548}, "sites": [["Mg", "8c", 0.1277, 0.1273, 0.1281], ["Mn", "4a", 0.7525, 0, 0], ["Mn", "4b", 0, 0.7533, 0.25], ["V", "8c", 0.1245, 0.3726, 0.3785], ["O", "8c", 0.1061, 0.3699, 0.1411], ["O", "8c", 0.1174, 0.1482, 0.3682], ["O", "8c", 0.1233, 0.3898, 0.6045], ["O", "8c", 0.1542, 0.1127, 0.8782]], "relaxed_in": "r²SCAN+U (U = 1.7 eV on Mn and 1 eV on V)", "starting_structure": "a guess, made by putting other elements into another crystal's structure, and relaxing or resizing it with learned potentials"}, "ground_state": {"method": "r²SCAN+U", "program": "dft", "energy_above_hull_meV_per_atom": 0, "magnetic_order": "antiferromagnetic"}, "notes_on_the_results": {"notes": ["In the calculated order, spins are opposed in half of the V–V pairs at 3.02 Å and in none of the Mn2–V pairs at 3.46 Å. An element's sites are numbered as they come in the structure. The real crystal's pattern can be another.", "It isn't an altermagnet, since a translation takes one spin's atoms to the other's, which makes the two spins' bands the same at every k-point. Of the orders that were searched, the best altermagnet lies 9.5 meV per Mn or V atom higher. That compares the best order of each sort on the structure and k-points of the search's rougher runs, and so leaves out what each gains by relaxing.", "The remaining notes are on the crystal's structure and ground state.", "The crystal's relaxation began in space group P4_122 with 28 atoms in the primitive cell, and didn't keep that symmetry."]}}